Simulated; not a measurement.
{"property": "core-level binding energies and their shifts (XPS)", "surface": "amorphous SiO₂ with 4.1 OH per nm²", "species": "What this step leaves on the surface.", "step": "Later ligand exchange, on amorphous SiO₂ with 4.1 OH per nm²: first Hf(MeCp)₂Me(OMe) binds at O–H and loses Me as CH₄; and in this step the grafted group loses OMe as MeOH to another O–H", "equation": "O–H* + O–Hf(MeCp)₂(OMe)* → (O)₂Hf(MeCp)₂* + MeOH", "notation": "A star marks what is bound to the surface. The atoms before a grafted atom count the surface's hydrogens that its ligands have taken, and it may be bonded to more. MeCp is methylcyclopentadienyl, Me is methyl and OMe is methoxo.", "molecules": ["Hf(MeCp)₂Me(OMe), methoxo(methyl)bis(methylcyclopentadienyl)hafnium", "MeOH, methanol"], "structure_from": "r²SCAN+rVV10 in our DFT code relaxed it, after a search with a learned potential. In that functional the step's energy is +0.74 eV, where a negative one is downhill. That doesn't show that the step occurs, and the product may have lower forms.", "series": ["Core levels after a step on several surfaces: first Hf(MeCp)₂Me(OMe) binds at X–H and loses Me as CH₄; and in this step the grafted group loses OMe as MeOH to another X–H, changing the surface", "Core levels after a step on amorphous SiO₂ with 4.1 OH per nm²: first M(MeCp)₂Me(OMe) binds at O–H and loses Me as CH₄; and in this step the grafted group loses OMe as MeOH to another O–H, changing the central atom M"], "slab": "The slab was cut from a glass that the learned potential PET-MAD-S 1.6 quenched from the melt, and that r²SCAN+rVV10 relaxed to zero stress. Its lower part is held, and the cut bonds there are capped with H or OH. That potential chose which silanols to condense, and annealed the top, and r²SCAN+rVV10 then chose among several forms. Here its cell has 60 O, 29 Si, 24 H, Hf and 12 C in all, on 1.45 nm², which makes 0.69 of the added species per nm². This is one patch of 1.5 nm² of one glass, whose sites differ from each other and from other patches'. It has strained small rings, and hollows about 5 Å deep. The clean face is metastable, as a rearranged form of a slab of 101 atoms lies about 1.6 eV lower in r²SCAN+rVV10.", "definition": "A binding energy is the energy that takes one electron out of that atom's core shell, with the other electrons relaxed and the nuclei held, as in the main line of an X-ray photoelectron spectrum (XPS). It counts from the clean face's vacuum level, with the substrate's own lines held where they are on the clean face, as spectra are aligned in practice. A measured spectrum counts from the sample's Fermi level, and so lies several eV lower, so it's the distances between the lines here, the substrate's included, that compare with one. A shift is this line less the other, so that a positive one is a higher binding energy. Its initial-state part is the change in the depth of the shell's Kohn–Sham level without a hole, and its final-state part is the rest, which is negative where the hole is better screened. Satellites, multiplets and vibrations are left out.", "method": "Plane-wave PAW DFT in VASP 6.6.1, in r²SCAN, HSE06 and PBEsol, all on that one structure, with a cutoff of 450 eV, real-space projectors, Gaussian smearing of 0.05 eV, the Γ point, and the Coulomb kernel cut off across the vacuum. The PAW files are O, Si_GW, H, Hf_sv_GW and C. Each energy is the difference of two self-consistent total energies, with and without the hole (ΔSCF). The hole is spherical and has no spin, and the rest of the core is frozen. The runs have no spin. The electron leaves the slab. Our own classical correction turns the thin slab, with a hole in every cell, into a thick solid with one hole. It treats the hole as a charge in a layered dielectric (after Komsa and Pasquarello, Phys. Rev. Lett. 110, 095505, 2013), whose permittivity is the slab's own answer to a field in r²SCAN. With a hole the bands' fillings are held, with few or no empty bands, so VASP's warnings of too few bands and of their order are expected. The energy is minimised until a step gains under 3 meV, or for at most 16 steps (twice, if those still gain over 30), in PBEsol from the ground state's orbitals, and then in each other functional from the last one's. That aims at the state which grows out of the ground state, though where the hole pulls an empty level down, electrons can drift into it. Charges are Bader's, from critic2, and count the hole's own. They're only a rough guide to a shift, since a hole makes its atom's basin swell, and the border between two atoms of one element moves easily. So a species' gain of Bader electrons overstates what the hole draws from the slab, most of all where its atom is bonded to the surface. A bond here is a distance within about 0.4 Å of the sum of two covalent radii.", "scale": "The calculation gives only differences, so each functional is made to match one measured line of each element, which no shift depends on: Hf 4f7/2 at 14.2 eV from the Fermi level in hafnium (as given by the X-Ray Data Booklet), with HSE06 made to match r²SCAN on HfCl4 gas instead; C 1s at 290.84 eV in CH4 gas (as given by Wang and Chong, 2025); O 1s at 539.9 eV in H2O gas (as given by Ozaki et al., 2016); Si 2p3/2 at 107.1 eV in SiH4 gas (our estimate from the 107.3 eV that Ozaki et al., 2016 give for Si 2p, which we take for the doublet's centre). ", "known_errors": "Our lab check was on OH, water and small molecules on oxides, half of them on TiO₂. r²SCAN missed 14 measured shifts between two lines of one element in one sample by 0.30 eV on average, or 11% of their mean size (HSE06 by 0.31 eV and PBEsol by 0.29 eV), and by 1.1 at most, and had the right sign in 14 of the 14 of 0.2 eV or more. It missed 4 distances between lines of unlike elements by 0.34 eV on average, or 0.16% (HSE06 by 0.26 eV and PBEsol by 0.53 eV), and by 0.5 at most. That met our own marks. It had no case like this one, with such a species on this sort of substrate, so these values' errors may be larger. A transition metal's own line in a compound is less sure: r²SCAN missed 6 measured shifts of Ti, Cr, Fe and Co between gases by 0.45 eV on average, or 18% (HSE06 by 0.30 eV). The scale of Hf is set in a metallic crystal, and carries over to other materials less well. On such scales r²SCAN's binding energies of gases were off from measurements by -0.1 to +0.1 eV for Sn, -1.2 to -0.3 eV for Ti, -1.1 to -0.3 eV for Cr, +0.3 to +0.4 eV for Fe and +0.2 to +0.9 eV for Co (at most 0.3%), and no other element was tested. A distance between such a line and another element's has that error too, and shifts between like compounds should be surer. On the molecules by which we chose the PAW files, r²SCAN's shifts differed on average from those of all-electron PySCF, whose whole core relaxes, by 0.04 eV for Hf (2%; 3 molecules; 0.25 eV in the final-state part alone), 0.05 eV for C (1%; 10 molecules; 0.03 eV in the final-state part alone), 0.03 eV for O (2%; 8 molecules; 0.05 eV in the final-state part alone) and 0.18 eV for Si (7%; 6 molecules; 0.11 eV in the final-state part alone). In tests on a few insulators and semiconductors, a line moved by 0.03 eV on average and 0.16 at most with the holes twice as far apart, at the same coverage (21 holes, in PBEsol); by 0.03 eV on average and 0.10 at most with a thicker slab (9 holes, in PBEsol); by 0.01 eV on average and 0.08 at most with a finer k-mesh (15 holes, in PBEsol); by 0.03 eV on average and 0.13 at most with a cutoff of 600 eV and exact projectors (9 holes, in r²SCAN). Between our thin slabs of one compound, the distance of the substrate's own lines from each other varies by up to about 0.4 eV (0.7 in SrTiO₃). No shift of a surface species from a free molecule was checked against measurements, and such a one also has the error of the face's vacuum level. The lines are for this coverage, and include the field of the species in the other cells. In three PBEsol tests outside metals, a quarter of the coverage moved a line by 0.14 to 0.37 eV, or 14 to 27% of the species' change to the vacuum level. A line also depends on its structure: bonds 0.02 Å shorter moved one molecule's Hf 4f by 0.22 eV.", "substrate": {"about": "Its own lines are of a hole on one atom near the clean slab's middle, which is only 5 Å under its outermost atoms, moved by their initial-state shifts to the mean of that element's atoms there.", "binding_energy_eV": {"Si 2p3/2": {"r²SCAN": 108.86, "HSE06": 108.91, "PBEsol": 108.59}, "O 1s": {"r²SCAN": 538.2, "HSE06": 538.17, "PBEsol": 538.16}}, "standard_deviation_of_those_atoms'_levels_in_r²SCAN_eV": {"Si": 0.18, "O": 0.16}, "electronic_permittivity_in_the_slab's_middle_in_r²SCAN": 2.3, "change_of_the_vacuum_level_from_the_clean_face's_in_r²SCAN_eV": -0.78}, "lines": [{"line": "Hf 4f7/2", "atom": "Hf1", "which_is": "Hf in C12H14Hf, bonded to 10 C, and to 2 O of the surface", "atoms_like_it_with_itself": 1, "bond_lengths_ang": {"C": "2.48 to 2.57", "surface O": [2.01, 2.04]}, "height_over_the_clean_face's_outermost_heavy_atom_ang": 0.5, "binding_energy_eV": {"r²SCAN": 21.97, "HSE06": 21.87, "PBEsol": 21.66}, "shifts": [{"from": "free Hf(MeCp)2Me(OMe)'s Hf bonded to O and 11 C", "eV": {"r²SCAN": 1.14, "HSE06": 1.18, "PBEsol": 1.05}, "initial-state_part_in_r²SCAN_eV": 1.69, "final-state_part_in_r²SCAN_eV": -0.55}], "in_r²SCAN": {"bader_charge_without_and_with_the_hole_e": [2.35, 2.3], "species'_gain_of_bader_electrons_with_the_hole": 0.27, "correction_for_the_hole's_images_already_included_eV": 2.43}}, {"line": "C 1s", "atom": "C2", "which_is": "C in C12H14Hf, bonded to H, 2 C and Hf", "atoms_like_it_with_itself": 8, "bond_lengths_ang": {"H": [1.08], "C": [1.41, 1.43], "Hf": [2.5]}, "height_over_the_clean_face's_outermost_heavy_atom_ang": 2.9, "binding_energy_eV": {"r²SCAN": 290.16, "HSE06": 290.26, "PBEsol": 290.21}, "shifts": [{"from": "free Hf(MeCp)2Me(OMe)'s C bonded to H, 2 C and Hf (the mean of 8 such atoms, at 289.80 eV in r²SCAN, which lie from 289.61 to 289.94)", "eV": {"r²SCAN": 0.36, "HSE06": 0.37, "PBEsol": 0.31}, "initial-state_part_in_r²SCAN_eV": 0.9, "final-state_part_in_r²SCAN_eV": -0.54}], "in_r²SCAN": {"bader_charge_without_and_with_the_hole_e": [-0.02, -1.29], "species'_gain_of_bader_electrons_with_the_hole": 0.12, "range_of_the_like_atoms'_initial-state_shifts_from_this_one_eV": [-0.23, 0.1], "correction_for_the_hole's_images_already_included_eV": 2.53}}, {"line": "C 1s", "atom": "C3", "which_is": "C in C12H14Hf, bonded to 3 C and Hf", "atoms_like_it_with_itself": 2, "bond_lengths_ang": {"C": [1.41, 1.42, 1.49], "Hf": [2.53]}, "height_over_the_clean_face's_outermost_heavy_atom_ang": 0.6, "binding_energy_eV": {"r²SCAN": 290.33, "HSE06": 290.43, "PBEsol": 290.4}, "shifts": [{"from": "free Hf(MeCp)2Me(OMe)'s C bonded to 3 C and Hf", "eV": {"r²SCAN": 0.33, "HSE06": 0.34, "PBEsol": 0.28}, "initial-state_part_in_r²SCAN_eV": 0.91, "final-state_part_in_r²SCAN_eV": -0.58}], "in_r²SCAN": {"bader_charge_without_and_with_the_hole_e": [-0.11, -1.26], "species'_gain_of_bader_electrons_with_the_hole": 0.11, "range_of_the_like_atoms'_initial-state_shifts_from_this_one_eV": [0.0, 0.07], "correction_for_the_hole's_images_already_included_eV": 2.42}}, {"line": "C 1s", "atom": "C4", "which_is": "C in C12H14Hf, bonded to 3 H and C", "atoms_like_it_with_itself": 2, "bond_lengths_ang": {"H": [1.09, 1.09, 1.09], "C": [1.49]}, "height_over_the_clean_face's_outermost_heavy_atom_ang": 2.1, "binding_energy_eV": {"r²SCAN": 290.67, "HSE06": 290.7, "PBEsol": 290.6}, "shifts": [{"from": "free Hf(MeCp)2Me(OMe)'s C bonded to 3 H and C", "eV": {"r²SCAN": 0.17, "HSE06": 0.2, "PBEsol": 0.1}, "initial-state_part_in_r²SCAN_eV": 0.72, "final-state_part_in_r²SCAN_eV": -0.55}], "in_r²SCAN": {"bader_charge_without_and_with_the_hole_e": [0.13, -1.11], "species'_gain_of_bader_electrons_with_the_hole": 0.08, "correction_for_the_hole's_images_already_included_eV": 2.53}}, {"line": "O 1s", "atom": "O5", "which_is": "surface O bonded to Si, and to Hf of the species", "atoms_like_it_with_itself": 2, "bond_lengths_ang": {"Si": [1.6], "species Hf": [2.01]}, "height_over_the_clean_face's_outermost_heavy_atom_ang": -0.7, "binding_energy_eV": {"r²SCAN": 536.47, "HSE06": 536.42, "PBEsol": 536.53}, "shifts": [{"from": "the substrate's own line", "eV": {"r²SCAN": -1.73, "HSE06": -1.75, "PBEsol": -1.63}, "initial-state_part_in_r²SCAN_eV": -1.03, "final-state_part_in_r²SCAN_eV": -0.7}], "in_r²SCAN": {"bader_charge_without_and_with_the_hole_e": [-1.48, -0.84], "correction_for_the_hole's_images_already_included_eV": 2.34}}], "agreement_of_the_functionals": {"shifts_whose_sign_they_agree_on": 5, "shifts_whose_sign_they_disagree_on": 0, "their_mean_span": "0.09 eV, or 12% of the shifts' mean size"}, "clean_face's_top_atoms'_binding_energies_in_r²SCAN_eV": ["O bonded to H and Si, 0.0 Å deep: 537.80", "O bonded to H and Si, 0.4 Å deep: 538.92", "O bonded to 2 Si, 2.8 Å deep: 538.15"], "structure": {"about": "In Å, with z along the outward normal. The atoms with lines are numbered, and the rest of the species and the slab's nearest atoms follow.", "cell_ang": [[12.048, 0.0, 0.0], [-0.184, 12.041, 0.0], [0.0, 0.0, 24.0]], "atoms": ["Hf1 0.00 0.00 0.00", "C2 -0.67 -0.41 2.37", "C3 1.87 -1.70 0.13", "C4 -2.67 -1.84 1.58", "O5 -0.16 1.60 -1.20", "C -1.87 -0.58 1.66", "C -2.20 0.67 1.07", "C -1.23 1.62 1.48", "C -0.28 0.96 2.28", "H -0.16 -1.18 2.93", "H -3.34 -1.91 2.44", "H -2.02 -2.72 1.60", "H -3.27 -1.88 0.68", "H -3.05 0.86 0.43", "H -1.21 2.66 1.20", "H 0.59 1.40 2.74", "C 2.12 -0.73 1.13", "C 1.57 -3.15 0.34", "C 2.00 -1.05 -1.12", "C 2.35 0.30 -0.90", "C 2.40 0.51 0.50", "H 2.11 -0.91 2.19", "H 0.82 -3.50 -0.38", "H 1.18 -3.33 1.35", "H 2.47 -3.75 0.21", "H 1.84 -1.50 -2.08", "H 2.48 1.05 -1.66", "H 2.62 1.45 0.99", "Si -0.78 2.93 -1.85", "O -0.95 -1.57 -0.90", "O 1.77 -1.20 -4.50", "O -5.05 -0.06 -0.65", "O -3.46 -1.89 -1.78", "O -2.35 2.95 -1.58", "H -5.04 1.77 -0.98", "O 2.71 -3.59 -3.44", "O 1.59 1.47 -4.14", "O -0.53 2.91 -3.49", "O -0.05 4.34 -1.32", "Si 1.81 -2.84 -4.56", "O 2.26 -5.76 -1.83", "O 4.50 -4.36 -1.76", "H -5.75 -0.27 -0.02", "O -4.94 2.73 -1.00", "Si -1.86 -2.07 -2.11", "Si -4.87 -1.10 -1.89", "O 0.32 -3.35 -4.29", "Si 3.34 -4.92 -2.73", "O -1.61 -3.64 -2.59", "Si 0.98 2.99 -4.08", "O 1.70 4.11 -3.13", "Si 1.15 0.20 -5.08"]}, "run_times": ["the ground state of a slab in VASP, in PBEsol and then r²SCAN and then HSE06, with its answer to a field (126 atoms): 1,730 s on 16 vCPUs (AMD EPYC).", "a core hole of a slab in VASP, in PBEsol and then r²SCAN and then HSE06, 5 runs (126 atoms): 612 to 888 s each on 16 vCPUs (AMD EPYC)."]}